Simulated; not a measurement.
{"material": "amorphous Al₀.₅Ho₀.₅O₀.₉₁N₀.₃₉ on GaN", "family": "amorphous insulators on GaN and silicon carbide", "design": {"channel": "GaN", "host": "Al", "guest": "Ho", "share": 0.5, "nitrogen": 0.3}, "what": "one periodic stack of amorphous Al₀.₅Ho₀.₅O₀.₉₁N₀.₃₉ and GaN(0001), with two interfaces", "formula": "Al25Ga120Ho25H18N142O51", "method": "Quenched from the melt with the learned potential PET-MAD, and partly relaxed in r²SCAN (our DFT code) with the channel's inner planes held. The barriers use this stack's line-up, HSE06 edges for the channel, and dielectric-dependent PBE0 edges for the vibrating glass. The channel is two mirrored halves, whose backs are capped with hydrogen and face each other across a gap.", "check_against_measurements": {"summary": "Barriers for holes were compared with 18 photoemission values from three groups, mostly of simple oxides on GaN. A change of insulator within one group's values was 0.63 eV off, against 1.03 eV for predicting no change, but among the metal oxides alone it was hardly better than predicting no change. Barriers for electrons failed the same check (1.6 eV off, no better than no change), and oxynitrides, the interface's own dipole and the other properties are unchecked.", "properties": {"barrier for holes": {"bar": "missed, with an error in a change of 0.63 eV, where 0.5 was allowed and predicting no change gives 1.03", "least_change_taken_as_resolved": "0.65 eV"}}, "failed": {"barrier for electrons": "an error in a change of 1.63 eV, against a bar of 0.50 and 1.60 for predicting no change"}}, "known_limit": "Against 12 measured cases on GaN and SiC, ten of this method's conduction edges were within about 0.8 eV, as often high as low. MgO's was about 3 eV too low, and that of an oxide of Al and Ti 1.5 eV too high. So a change in the barrier for electrons between insulators was no better than predicting none. Where our DFT code holds a lanthanide's 4f shell in the core, it uses pslibrary's PAW files with an added f projector. That projector was set by agreement with VASP, so a repeat in VASP isn't wholly independent.", "caveats": ["The learned potential treated Ho as Y. DFT has Ho with its 4f shell in the core, so the edges leave out any 4f levels.", "By our own rule, a cell is partly crystallised if its cations' strongest Bragg peak is over half a perfect crystal's. Glassy ones have 0.15 to 0.4 of it, and some lie between.", "The hybrid's gaps of these glasses can miss those of real films by about 2 eV either way. Silica's is 9.9 eV against a measured 8.9 (Afanas'ev and Stesmans, 2000), and MgO's barriers on GaN are 2.3 eV for holes and 0.1 for electrons, against a measured 1.2 and 2.8 (Supardan and colleagues, 2019)."], "against_photoemission": "This very pair wasn't compared. In the check's Al₂O₃ on GaN, the insulator's conduction edge over the channel's valence edge is 0.13 eV above the median of 3 series of measurements (whose values span 0.8 eV), and the barrier for holes is within 0.1 eV of the median of 2 series of measurements (whose values span 0.8 eV). In the check's Al₀.₆₄Ti₀.₃₆O₁.₆₈ on GaN, the insulator's conduction edge over the channel's valence edge is 1.55 eV above one group's measured value, and the barrier for holes is 0.66 eV above one group's measured value. Nitrogen moves the valence edge, and this design may miss by another amount.", "quench_ps": 13.8, "partly_crystallised": false, "strongest_bragg_peak_of_the_cations": 0.191, "barriers_ev": {"electrons": 1.466, "holes": -0.176}, "r2scan_gap_at_one_k_point_ev": 1.359, "largest_force_left_ev_angstrom": 0.034, "structure_from_learned_potential": {"lattice_angstrom": [[9.567, 5.524, 0.0], [-9.567, 5.524, 0.0], [0.0, 0.0, 46.526]], "sites_fractional": [["Ga", 0.0057, 0.5007, 0.6035], ["Ga", 0.1717, 0.8362, 0.6028], ["Ga", 0.0045, 0.009, 0.6048], ["Ga", 0.169, 0.3346, 0.605], ["Ga", 0.334, 0.6664, 0.6038], ["Ga", 0.3432, 0.1725, 0.604], ["Ga", 0.5069, 0.5086, 0.6019], ["Ga", 0.668, 0.8361, 0.6002], ["Ga", 0.5008, 0.0043, 0.6009], ["Ga", 0.6714, 0.3432, 0.6028], ["Ga", 0.8389, 0.6729, 0.5998], ["Ga", 0.8341, 0.1685, 0.6027], ["N", 0.1693, 0.6683, 0.5894], ["N", 0.3364, 0.0036, 0.5884], ["N", 0.1725, 0.1695, 0.5901], ["N", 0.3354, 0.5018, 0.5896], ["N", 0.4997, 0.8351, 0.5895], ["N", 0.5054, 0.3404, 0.5886], ["N", 0.6711, 0.6731, 0.5873], ["N", 0.8363, 0.0041, 0.5891], ["N", 0.6698, 0.1731, 0.5898], ["N", 0.841, 0.5054, 0.5891], ["N", 0.0064, 0.8423, 0.5896], ["N", 0.0007, 0.3318, 0.5892], ["Ga", 0.1669, 0.6667, 0.5474], ["Ga", 0.3332, 0.0007, 0.5469], ["Ga", 0.1676, 0.1672, 0.548], ["Ga", 0.333, 0.4997, 0.5476], ["Ga", 0.499, 0.8328, 0.547], ["Ga", 0.5002, 0.3338, 0.5471], ["Ga", 0.6666, 0.6668, 0.546], ["Ga", 0.8348, 0.0011, 0.547], ["Ga", 0.6676, 0.168, 0.5472], ["Ga", 0.8347, 0.5002, 0.547], ["Ga", 0.0017, 0.8357, 0.5473], ["Ga", 0.0006, 0.3331, 0.5474], ["N", 0.0, 0.5, 0.5335], ["N", 0.1667, 0.8333, 0.5335], ["N", 0.0, 0.0, 0.5335], ["N", 0.1667, 0.3333, 0.5335], ["N", 0.3333, 0.6667, 0.5335], ["N", 0.3333, 0.1667, 0.5335], ["N", 0.5, 0.5, 0.5335], ["N", 0.6667, 0.8333, 0.5335], ["N", 0.5, 0.0, 0.5335], ["N", 0.6667, 0.3333, 0.5335], ["N", 0.8333, 0.6667, 0.5335], ["N", 0.8333, 0.1667, 0.5335], ["Ga", 0.0, 0.5, 0.4914], ["Ga", 0.1667, 0.8333, 0.4914], ["Ga", 0.0, 0.0, 0.4914], ["Ga", 0.1667, 0.3333, 0.4914], ["Ga", 0.3333, 0.6667, 0.4914], ["Ga", 0.3333, 0.1667, 0.4914], ["Ga", 0.5, 0.5, 0.4914], ["Ga", 0.6667, 0.8333, 0.4914], ["Ga", 0.5, 0.0, 0.4914], ["Ga", 0.6667, 0.3333, 0.4914], ["Ga", 0.8333, 0.6667, 0.4914], ["Ga", 0.8333, 0.1667, 0.4914], ["N", 0.1667, 0.6667, 0.4777], ["N", 0.3333, 1.0, 0.4777], ["N", 0.1667, 0.1667, 0.4777], ["N", 0.3333, 0.5, 0.4777], ["N", 0.5, 0.8333, 0.4777], ["N", 0.5, 0.3333, 0.4777], ["N", 0.6667, 0.6667, 0.4777], ["N", 0.8333, 1.0, 0.4777], ["N", 0.6667, 0.1667, 0.4777], ["N", 0.8333, 0.5, 0.4777], ["N", 0.0, 0.8333, 0.4777], ["N", 1.0, 0.3333, 0.4777], ["Ga", 0.1667, 0.6667, 0.4356], ["Ga", 0.3333, 1.0, 0.4356], ["Ga", 0.1667, 0.1667, 0.4356], ["Ga", 0.3333, 0.5, 0.4356], ["Ga", 0.5, 0.8333, 0.4356], ["Ga", 0.5, 0.3333, 0.4356], ["Ga", 0.6667, 0.6667, 0.4356], ["Ga", 0.8333, 1.0, 0.4356], ["Ga", 0.6667, 0.1667, 0.4356], ["Ga", 0.8333, 0.5, 0.4356], ["Ga", 0.0, 0.8333, 0.4356], ["Ga", 1.0, 0.3333, 0.4356], ["N", 0.0, 0.5, 0.4218], ["N", 0.1667, 0.8333, 0.4218], ["N", 0.0, 0.0, 0.4218], ["N", 0.1667, 0.3333, 0.4218], ["N", 0.3333, 0.6667, 0.4218], ["N", 0.3333, 0.1667, 0.4218], ["N", 0.5, 0.5, 0.4218], ["N", 0.6667, 0.8333, 0.4218], ["N", 0.5, 0.0, 0.4218], ["N", 0.6667, 0.3333, 0.4218], ["N", 0.8333, 0.6667, 0.4218], ["N", 0.8333, 0.1667, 0.4218], ["Ga", 0.0, 0.5, 0.3798], ["Ga", 0.1667, 0.8333, 0.3798], ["Ga", 0.0, 0.0, 0.3798], ["Ga", 0.1667, 0.3333, 0.3798], ["Ga", 0.3333, 0.6667, 0.3798], ["Ga", 0.3333, 0.1667, 0.3798], ["Ga", 0.5, 0.5, 0.3798], ["Ga", 0.6667, 0.8333, 0.3798], ["Ga", 0.5, 0.0, 0.3798], ["Ga", 0.6667, 0.3333, 0.3798], ["Ga", 0.8333, 0.6667, 0.3798], ["Ga", 0.8333, 0.1667, 0.3798], ["N", 0.1667, 0.6667, 0.366], ["N", 0.3333, 1.0, 0.366], ["N", 0.1667, 0.1667, 0.366], ["N", 0.3333, 0.5, 0.366], ["N", 0.5, 0.8333, 0.366], ["N", 0.5, 0.3333, 0.366], ["N", 0.6667, 0.6667, 0.366], ["N", 0.8333, 1.0, 0.366], ["N", 0.6667, 0.1667, 0.366], ["N", 0.8333, 0.5, 0.366], ["N", 0.0, 0.8333, 0.366], ["N", 1.0, 0.3333, 0.366], ["H", 0.3333, 1.0, 0.3441], ["H", 0.1667, 0.1667, 0.3441], ["H", 0.3333, 0.5, 0.3441], ["H", 0.5, 0.8333, 0.3441], ["H", 0.6667, 0.6667, 0.3441], ["H", 0.6667, 0.1667, 0.3441], ["H", 0.8333, 0.5, 0.3441], ["H", 0.0, 0.8333, 0.3441], ["H", 1.0, 0.3333, 0.3441], ["Ga", 0.9957, 0.4994, 0.0076], ["Ga", 0.1673, 0.839, 0.9987], ["Ga", 0.0004, 0.0038, 0.9971], ["Ga", 0.1664, 0.3439, 0.9987], ["Ga", 0.3396, 0.6693, 0.0088], ["Ga", 0.333, 0.1684, 0.9956], ["Ga", 0.5026, 0.4989, 0.996], ["Ga", 0.6667, 0.8342, 0.0003], ["Ga", 0.495, 0.9954, 0.0006], ["Ga", 0.6594, 0.3251, 0.0005], ["Ga", 0.8287, 0.6672, 0.9962], ["Ga", 0.8338, 0.1669, 0.0061], ["N", 0.1672, 0.6683, 0.0123], ["N", 0.3295, 0.0016, 0.0142], ["N", 0.1644, 0.1728, 0.0113], ["N", 0.3375, 0.5006, 0.0144], ["N", 0.5037, 0.8347, 0.0164], ["N", 0.4975, 0.333, 0.013], ["N", 0.6649, 0.6657, 0.0134], ["N", 0.8353, 0.9983, 0.0148], ["N", 0.6624, 0.162, 0.0154], ["N", 0.8292, 0.5, 0.0131], ["N", 0.9979, 0.8341, 0.0118], ["N", 0.0026, 0.3383, 0.0161], ["Ga", 0.1669, 0.6691, 0.0573], ["Ga", 0.333, 0.0015, 0.0554], ["Ga", 0.1667, 0.1666, 0.0541], ["Ga", 0.3348, 0.4973, 0.0564], ["Ga", 0.5034, 0.8361, 0.0577], ["Ga", 0.4982, 0.3329, 0.0548], ["Ga", 0.6658, 0.6657, 0.0549], ["Ga", 0.8342, 0.998, 0.0563], ["Ga", 0.6649, 0.1661, 0.0567], ["Ga", 0.8299, 0.5004, 0.0561], ["Ga", 0.9988, 0.8337, 0.0544], ["Ga", 0.0017, 0.333, 0.0577], ["N", 0.0, 0.5, 0.0696], ["N", 0.1667, 0.8333, 0.0696], ["N", 0.0, 0.0, 0.0696], ["N", 0.1667, 0.3333, 0.0696], ["N", 0.3333, 0.6667, 0.0696], ["N", 0.3333, 0.1667, 0.0696], ["N", 0.5, 0.5, 0.0696], ["N", 0.6667, 0.8333, 0.0696], ["N", 0.5, 0.0, 0.0696], ["N", 0.6667, 0.3333, 0.0696], ["N", 0.8333, 0.6667, 0.0696], ["N", 0.8333, 0.1667, 0.0696], ["Ga", 0.0, 0.5, 0.1116], ["Ga", 0.1667, 0.8333, 0.1116], ["Ga", 0.0, 0.0, 0.1116], ["Ga", 0.1667, 0.3333, 0.1116], ["Ga", 0.3333, 0.6667, 0.1116], ["Ga", 0.3333, 0.1667, 0.1116], ["Ga", 0.5, 0.5, 0.1116], ["Ga", 0.6667, 0.8333, 0.1116], ["Ga", 0.5, 0.0, 0.1116], ["Ga", 0.6667, 0.3333, 0.1116], ["Ga", 0.8333, 0.6667, 0.1116], ["Ga", 0.8333, 0.1667, 0.1116], ["N", 0.1667, 0.6667, 0.1254], ["N", 0.3333, 1.0, 0.1254], ["N", 0.1667, 0.1667, 0.1254], ["N", 0.3333, 0.5, 0.1254], ["N", 0.5, 0.8333, 0.1254], ["N", 0.5, 0.3333, 0.1254], ["N", 0.6667, 0.6667, 0.1254], ["N", 0.8333, 1.0, 0.1254], ["N", 0.6667, 0.1667, 0.1254], ["N", 0.8333, 0.5, 0.1254], ["N", 0.0, 0.8333, 0.1254], ["N", 1.0, 0.3333, 0.1254], ["Ga", 0.1667, 0.6667, 0.1675], ["Ga", 0.3333, 1.0, 0.1675], ["Ga", 0.1667, 0.1667, 0.1675], ["Ga", 0.3333, 0.5, 0.1675], ["Ga", 0.5, 0.8333, 0.1675], ["Ga", 0.5, 0.3333, 0.1675], ["Ga", 0.6667, 0.6667, 0.1675], ["Ga", 0.8333, 1.0, 0.1675], ["Ga", 0.6667, 0.1667, 0.1675], ["Ga", 0.8333, 0.5, 0.1675], ["Ga", 0.0, 0.8333, 0.1675], ["Ga", 1.0, 0.3333, 0.1675], ["N", 0.0, 0.5, 0.1812], ["N", 0.1667, 0.8333, 0.1812], ["N", 0.0, 0.0, 0.1812], ["N", 0.1667, 0.3333, 0.1812], ["N", 0.3333, 0.6667, 0.1812], ["N", 0.3333, 0.1667, 0.1812], ["N", 0.5, 0.5, 0.1812], ["N", 0.6667, 0.8333, 0.1812], ["N", 0.5, 0.0, 0.1812], ["N", 0.6667, 0.3333, 0.1812], ["N", 0.8333, 0.6667, 0.1812], ["N", 0.8333, 0.1667, 0.1812], ["Ga", 0.0, 0.5, 0.2233], ["Ga", 0.1667, 0.8333, 0.2233], ["Ga", 0.0, 0.0, 0.2233], ["Ga", 0.1667, 0.3333, 0.2233], ["Ga", 0.3333, 0.6667, 0.2233], ["Ga", 0.3333, 0.1667, 0.2233], ["Ga", 0.5, 0.5, 0.2233], ["Ga", 0.6667, 0.8333, 0.2233], ["Ga", 0.5, 0.0, 0.2233], ["Ga", 0.6667, 0.3333, 0.2233], ["Ga", 0.8333, 0.6667, 0.2233], ["Ga", 0.8333, 0.1667, 0.2233], ["N", 0.1667, 0.6667, 0.237], ["N", 0.3333, 1.0, 0.237], ["N", 0.1667, 0.1667, 0.237], ["N", 0.3333, 0.5, 0.237], ["N", 0.5, 0.8333, 0.237], ["N", 0.5, 0.3333, 0.237], ["N", 0.6667, 0.6667, 0.237], ["N", 0.8333, 1.0, 0.237], ["N", 0.6667, 0.1667, 0.237], ["N", 0.8333, 0.5, 0.237], ["N", 0.0, 0.8333, 0.237], ["N", 1.0, 0.3333, 0.237], ["H", 0.3333, 1.0, 0.259], ["H", 0.1667, 0.1667, 0.259], ["H", 0.3333, 0.5, 0.259], ["H", 0.5, 0.8333, 0.259], ["H", 0.6667, 0.6667, 0.259], ["H", 0.6667, 0.1667, 0.259], ["H", 0.8333, 0.5, 0.259], ["H", 0.0, 0.8333, 0.259], ["H", 1.0, 0.3333, 0.259], ["O", 0.5387, 0.5314, 0.6412], ["Ho", 0.8047, 0.4593, 0.8253], ["O", 0.3113, 0.5051, 0.6899], ["Al", 0.0208, 0.6617, 0.703], ["N", 0.8425, 0.3726, 0.9196], ["N", 0.5438, 0.7283, 0.8588], ["Ho", 0.6998, 0.8672, 0.754], ["Al", 0.7657, 0.2316, 0.9445], ["N", 0.0783, 0.8532, 0.7059], ["Al", 0.4391, 0.5337, 0.7604], ["Ho", 0.2737, 0.0627, 0.7316], ["N", 0.8086, 0.6606, 0.9561], ["Al", 0.5662, 0.9181, 0.9391], ["Al", 0.0564, 0.109, 0.7805], ["N", 0.5059, 0.5082, 0.9551], ["Ho", 0.8515, 0.3568, 0.6727], ["O", 0.2779, 0.2199, 0.8918], ["Al", 0.8272, 0.0239, 0.9483], ["Ho", 0.1496, 0.4665, 0.8701], ["Ho", 0.4627, 0.4676, 0.8392], ["N", 0.3705, 0.1763, 0.644], ["O", 0.1438, 0.6196, 0.6886], ["O", 0.8405, 0.756, 0.7438], ["Al", 0.7158, 0.7266, 0.8679], ["O", 0.7002, 0.3544, 0.7374], ["Al", 0.6173, 0.0918, 0.7741], ["O", 0.1656, 0.8387, 0.9583], ["N", 0.9819, 0.2673, 0.696], ["O", 0.6786, 0.851, 0.6418], ["Ho", 0.0818, 0.101, 0.8675], ["O", 0.5799, 0.9277, 0.7871], ["Ho", 0.4166, 0.8879, 0.8729], ["O", 0.3538, 0.9851, 0.9099], ["Al", 0.918, 0.8589, 0.7135], ["O", 0.8764, 0.9856, 0.7221], ["O", 0.0152, 0.5377, 0.7954], ["O", 0.0467, 0.0793, 0.8182], ["O", 0.4008, 0.3624, 0.7481], ["O", 0.5401, 0.3061, 0.825], ["O", 0.0192, 0.4781, 0.6424], ["O", 0.6894, 0.3721, 0.6426], ["O", 0.5575, 0.6569, 0.7343], ["O", 0.6524, 0.6797, 0.9063], ["O", 0.863, 0.1811, 0.9674], ["O", 0.8486, 0.9016, 0.8561], ["Ho", 0.3609, 0.3493, 0.6664], ["Ho", 0.2322, 0.5857, 0.8037], ["Al", 0.6959, 0.6477, 0.8035], ["N", 0.616, 0.0691, 0.8515], ["Ho", 0.6923, 0.456, 0.9276], ["N", 0.721, 0.0684, 0.9224], ["Ho", 0.715, 0.5486, 0.7253], ["O", 0.5533, 0.261, 0.8851], ["Al", 0.4905, 0.1371, 0.6634], ["O", 0.6361, 0.1905, 0.687], ["N", 0.4534, 0.9431, 0.9628], ["O", 0.6648, 0.296, 0.9618], ["O", 0.1132, 0.9994, 0.7659], ["O", 0.8472, 0.5512, 0.6865], ["O", 0.1922, 0.8473, 0.642], ["O", 0.3514, 0.0468, 0.8564], ["Al", 0.9257, 0.895, 0.822], ["Al", 0.6565, 0.6833, 0.9467], ["O", 0.1292, 0.6269, 0.9038], ["O", 0.4558, 0.7885, 0.9139], ["Ho", 0.07, 0.749, 0.861], ["O", 0.7755, 0.7677, 0.6881], ["N", 0.7306, 0.1174, 0.742], ["O", 0.8224, 0.6855, 0.6393], ["O", 0.2473, 0.4439, 0.8321], ["Al", 0.9461, 0.5199, 0.8984], ["Ho", 0.3233, 0.8169, 0.6731], ["Ho", 0.6611, 0.912, 0.8287], ["O", 0.1843, 0.4111, 0.9614], ["Ho", 0.9966, 0.8256, 0.931], ["N", 0.1603, 0.3316, 0.6455], ["N", 0.3235, 0.1521, 0.9556], ["O", 0.0738, 0.9176, 0.8876], ["Ho", 0.1974, 0.3538, 0.7263], ["N", 0.5094, 0.5473, 0.7959], ["O", 0.0076, 0.238, 0.8795], ["Al", 0.6159, 0.175, 0.7249], ["N", 0.022, 0.2269, 0.7595], ["O", 0.7622, 0.5506, 0.7832], ["Ho", 0.2568, 0.6128, 0.9364], ["O", 0.9716, 0.9999, 0.9557], ["N", 0.6702, 0.8496, 0.9593], ["Al", 0.9984, 0.1848, 0.6613], ["N", 0.3175, 0.5095, 0.9039], ["Al", 0.6533, 0.9882, 0.6584], ["Ho", 0.8973, 0.3798, 0.7615], ["Ho", 0.5462, 0.3226, 0.777], ["O", 0.2278, 0.1892, 0.7004], ["O", 0.2476, 0.7184, 0.8463], ["O", 0.8884, 0.6414, 0.9001], ["Ho", 0.986, 0.7391, 0.7722], ["O", 0.9713, 0.589, 0.7382], ["O", 0.0084, 0.7941, 0.82], ["Al", 0.3341, 0.9951, 0.9474], ["N", 0.713, 0.6006, 0.842], ["O", 0.7213, 0.2625, 0.7926], ["Ho", 0.5335, 0.6715, 0.6841], ["O", 0.8174, 0.1455, 0.6459], ["N", 0.4768, 0.1125, 0.7544], ["N", 0.981, 0.01, 0.6475], ["Al", 0.371, 0.1308, 0.891], ["O", 0.3671, 0.0237, 0.6904], ["O", 0.3281, 0.656, 0.644], ["N", 0.9377, 0.4644, 0.8609], ["O", 0.2781, 0.5311, 0.7605], ["O", 0.5496, 0.8781, 0.6868], ["N", 0.7862, 0.8403, 0.7964], ["Al", 0.6988, 0.526, 0.6589], ["Ho", 0.3025, 0.3327, 0.9346], ["Al", 0.1804, 0.5037, 0.6624], ["O", 0.519, 0.0121, 0.642], ["Al", 0.4836, 0.6622, 0.8952], ["O", 0.5763, 0.4772, 0.6889], ["Ho", 0.799, 0.214, 0.8824], ["Al", 0.828, 0.8376, 0.6535], ["Ho", 0.1698, 0.003, 0.666], ["Al", 0.5289, 0.176, 0.849], ["Al", 0.8981, 0.1497, 0.7274]]}, "structure_after_r2scan": {"lattice_angstrom": [[9.567, 5.524, 0.0], [-9.567, 5.524, 0.0], [0.0, 0.0, 46.526]], "sites_fractional": [["Ga", 0.0034, 0.4988, 0.6039], ["Ga", 0.1702, 0.8351, 0.6033], ["Ga", 0.0024, 0.0075, 0.6052], ["Ga", 0.1669, 0.333, 0.6051], ["Ga", 0.3319, 0.6649, 0.6041], ["Ga", 0.3413, 0.1711, 0.6045], ["Ga", 0.505, 0.5072, 0.6023], ["Ga", 0.6665, 0.8349, 0.6007], ["Ga", 0.4987, 0.0026, 0.6012], ["Ga", 0.6697, 0.3421, 0.603], ["Ga", 0.8371, 0.6715, 0.6005], ["Ga", 0.8319, 0.167, 0.6031], ["N", 0.1673, 0.6669, 0.5896], ["N", 0.3349, 0.0022, 0.5886], ["N", 0.1706, 0.1681, 0.5902], ["N", 0.3341, 0.5009, 0.5897], ["N", 0.4984, 0.8339, 0.5897], ["N", 0.5041, 0.3395, 0.5888], ["N", 0.6696, 0.6719, 0.5876], ["N", 0.8344, 0.003, 0.5891], ["N", 0.6678, 0.1717, 0.59], ["N", 0.8396, 0.5047, 0.5893], ["N", 0.0046, 0.8408, 0.5899], ["N", 0.9986, 0.3303, 0.5893], ["Ga", 0.1666, 0.6666, 0.5477], ["Ga", 0.333, 0.0007, 0.5471], ["Ga", 0.1673, 0.167, 0.5483], ["Ga", 0.3329, 0.4996, 0.5478], ["Ga", 0.4989, 0.8326, 0.5472], ["Ga", 0.5001, 0.3337, 0.5473], ["Ga", 0.6665, 0.6667, 0.5463], ["Ga", 0.8346, 0.001, 0.5472], ["Ga", 0.6675, 0.168, 0.5474], ["Ga", 0.8347, 0.5003, 0.5473], ["Ga", 0.0015, 0.8355, 0.5477], ["Ga", 0.0003, 0.3329, 0.5476], ["N", 0.0, 0.5, 0.5335], ["N", 0.1667, 0.8333, 0.5335], ["N", 0.0, 0.0, 0.5335], ["N", 0.1667, 0.3333, 0.5335], ["N", 0.3333, 0.6667, 0.5335], ["N", 0.3333, 0.1667, 0.5335], ["N", 0.5, 0.5, 0.5335], ["N", 0.6667, 0.8333, 0.5335], ["N", 0.5, 0.0, 0.5335], ["N", 0.6667, 0.3333, 0.5335], ["N", 0.8333, 0.6667, 0.5335], ["N", 0.8333, 0.1667, 0.5335], ["Ga", 0.0, 0.5, 0.4914], ["Ga", 0.1667, 0.8333, 0.4914], ["Ga", 0.0, 0.0, 0.4914], ["Ga", 0.1667, 0.3333, 0.4914], ["Ga", 0.3333, 0.6667, 0.4914], ["Ga", 0.3333, 0.1667, 0.4914], ["Ga", 0.5, 0.5, 0.4914], ["Ga", 0.6667, 0.8333, 0.4914], ["Ga", 0.5, 0.0, 0.4914], ["Ga", 0.6667, 0.3333, 0.4914], ["Ga", 0.8333, 0.6667, 0.4914], ["Ga", 0.8333, 0.1667, 0.4914], ["N", 0.1667, 0.6667, 0.4777], ["N", 0.3333, 1.0, 0.4777], ["N", 0.1667, 0.1667, 0.4777], ["N", 0.3333, 0.5, 0.4777], ["N", 0.5, 0.8333, 0.4777], ["N", 0.5, 0.3333, 0.4777], ["N", 0.6667, 0.6667, 0.4777], ["N", 0.8333, 1.0, 0.4777], ["N", 0.6667, 0.1667, 0.4777], ["N", 0.8333, 0.5, 0.4777], ["N", 0.0, 0.8333, 0.4777], ["N", 1.0, 0.3333, 0.4777], ["Ga", 0.1667, 0.6667, 0.4356], ["Ga", 0.3333, 1.0, 0.4356], ["Ga", 0.1667, 0.1667, 0.4356], ["Ga", 0.3333, 0.5, 0.4356], ["Ga", 0.5, 0.8333, 0.4356], ["Ga", 0.5, 0.3333, 0.4356], ["Ga", 0.6667, 0.6667, 0.4356], ["Ga", 0.8333, 1.0, 0.4356], ["Ga", 0.6667, 0.1667, 0.4356], ["Ga", 0.8333, 0.5, 0.4356], ["Ga", 0.0, 0.8333, 0.4356], ["Ga", 1.0, 0.3333, 0.4356], ["N", 0.0, 0.5, 0.4218], ["N", 0.1667, 0.8333, 0.4218], ["N", 0.0, 0.0, 0.4218], ["N", 0.1667, 0.3333, 0.4218], ["N", 0.3333, 0.6667, 0.4218], ["N", 0.3333, 0.1667, 0.4218], ["N", 0.5, 0.5, 0.4218], ["N", 0.6667, 0.8333, 0.4218], ["N", 0.5, 0.0, 0.4218], ["N", 0.6667, 0.3333, 0.4218], ["N", 0.8333, 0.6667, 0.4218], ["N", 0.8333, 0.1667, 0.4218], ["Ga", 0.0, 0.5, 0.3798], ["Ga", 0.1667, 0.8333, 0.3798], ["Ga", 0.0, 0.0, 0.3798], ["Ga", 0.1667, 0.3333, 0.3798], ["Ga", 0.3333, 0.6667, 0.3798], ["Ga", 0.3333, 0.1667, 0.3798], ["Ga", 0.5, 0.5, 0.3798], ["Ga", 0.6667, 0.8333, 0.3798], ["Ga", 0.5, 0.0, 0.3798], ["Ga", 0.6667, 0.3333, 0.3798], ["Ga", 0.8333, 0.6667, 0.3798], ["Ga", 0.8333, 0.1667, 0.3798], ["N", 0.1667, 0.6667, 0.366], ["N", 0.3333, 1.0, 0.366], ["N", 0.1667, 0.1667, 0.366], ["N", 0.3333, 0.5, 0.366], ["N", 0.5, 0.8333, 0.366], ["N", 0.5, 0.3333, 0.366], ["N", 0.6667, 0.6667, 0.366], ["N", 0.8333, 1.0, 0.366], ["N", 0.6667, 0.1667, 0.366], ["N", 0.8333, 0.5, 0.366], ["N", 0.0, 0.8333, 0.366], ["N", 1.0, 0.3333, 0.366], ["H", 0.3333, 1.0, 0.3441], ["H", 0.1667, 0.1667, 0.3441], ["H", 0.3333, 0.5, 0.3441], ["H", 0.5, 0.8333, 0.3441], ["H", 0.6667, 0.6667, 0.3441], ["H", 0.6667, 0.1667, 0.3441], ["H", 0.8333, 0.5, 0.3441], ["H", 0.0, 0.8333, 0.3441], ["H", 1.0, 0.3333, 0.3441], ["Ga", 0.995, 0.4965, 0.0074], ["Ga", 0.1635, 0.8345, 0.999], ["Ga", 0.9981, 0.9979, 0.9965], ["Ga", 0.1652, 0.3393, 0.9982], ["Ga", 0.3383, 0.6684, 0.0074], ["Ga", 0.3336, 0.1645, 0.9951], ["Ga", 0.5009, 0.4956, 0.9954], ["Ga", 0.6641, 0.8283, 0.9997], ["Ga", 0.4936, 0.9901, 0.9995], ["Ga", 0.6594, 0.3214, 0.9999], ["Ga", 0.8259, 0.6621, 0.9955], ["Ga", 0.8322, 0.1625, 0.0053], ["N", 0.1656, 0.6659, 0.0129], ["N", 0.3291, 0.9973, 0.0138], ["N", 0.1636, 0.1683, 0.0108], ["N", 0.335, 0.4987, 0.0138], ["N", 0.5032, 0.8319, 0.0161], ["N", 0.4975, 0.3301, 0.0127], ["N", 0.6633, 0.6616, 0.0133], ["N", 0.8336, 0.9939, 0.0144], ["N", 0.6613, 0.1579, 0.015], ["N", 0.828, 0.4964, 0.013], ["N", 0.9951, 0.8299, 0.012], ["N", 0.0011, 0.3342, 0.0155], ["Ga", 0.1671, 0.6689, 0.0571], ["Ga", 0.3332, 0.0012, 0.055], ["Ga", 0.1664, 0.1659, 0.0538], ["Ga", 0.3348, 0.4977, 0.0559], ["Ga", 0.5031, 0.8358, 0.0572], ["Ga", 0.4984, 0.3327, 0.0545], ["Ga", 0.6656, 0.6653, 0.0546], ["Ga", 0.8338, 0.9972, 0.0559], ["Ga", 0.6645, 0.1654, 0.0562], ["Ga", 0.8296, 0.5002, 0.0558], ["Ga", 0.9981, 0.8331, 0.0543], ["Ga", 0.0014, 0.3324, 0.0573], ["N", 0.0, 0.5, 0.0696], ["N", 0.1667, 0.8333, 0.0696], ["N", 0.0, 0.0, 0.0696], ["N", 0.1667, 0.3333, 0.0696], ["N", 0.3333, 0.6667, 0.0696], ["N", 0.3333, 0.1667, 0.0696], ["N", 0.5, 0.5, 0.0696], ["N", 0.6667, 0.8333, 0.0696], ["N", 0.5, 0.0, 0.0696], ["N", 0.6667, 0.3333, 0.0696], ["N", 0.8333, 0.6667, 0.0696], ["N", 0.8333, 0.1667, 0.0696], ["Ga", 0.0, 0.5, 0.1116], ["Ga", 0.1667, 0.8333, 0.1116], ["Ga", 0.0, 0.0, 0.1116], ["Ga", 0.1667, 0.3333, 0.1116], ["Ga", 0.3333, 0.6667, 0.1116], ["Ga", 0.3333, 0.1667, 0.1116], ["Ga", 0.5, 0.5, 0.1116], ["Ga", 0.6667, 0.8333, 0.1116], ["Ga", 0.5, 0.0, 0.1116], ["Ga", 0.6667, 0.3333, 0.1116], ["Ga", 0.8333, 0.6667, 0.1116], ["Ga", 0.8333, 0.1667, 0.1116], ["N", 0.1667, 0.6667, 0.1254], ["N", 0.3333, 1.0, 0.1254], ["N", 0.1667, 0.1667, 0.1254], ["N", 0.3333, 0.5, 0.1254], ["N", 0.5, 0.8333, 0.1254], ["N", 0.5, 0.3333, 0.1254], ["N", 0.6667, 0.6667, 0.1254], ["N", 0.8333, 1.0, 0.1254], ["N", 0.6667, 0.1667, 0.1254], ["N", 0.8333, 0.5, 0.1254], ["N", 0.0, 0.8333, 0.1254], ["N", 1.0, 0.3333, 0.1254], ["Ga", 0.1667, 0.6667, 0.1675], ["Ga", 0.3333, 1.0, 0.1675], ["Ga", 0.1667, 0.1667, 0.1675], ["Ga", 0.3333, 0.5, 0.1675], ["Ga", 0.5, 0.8333, 0.1675], ["Ga", 0.5, 0.3333, 0.1675], ["Ga", 0.6667, 0.6667, 0.1675], ["Ga", 0.8333, 1.0, 0.1675], ["Ga", 0.6667, 0.1667, 0.1675], ["Ga", 0.8333, 0.5, 0.1675], ["Ga", 0.0, 0.8333, 0.1675], ["Ga", 1.0, 0.3333, 0.1675], ["N", 0.0, 0.5, 0.1812], ["N", 0.1667, 0.8333, 0.1812], ["N", 0.0, 0.0, 0.1812], ["N", 0.1667, 0.3333, 0.1812], ["N", 0.3333, 0.6667, 0.1812], ["N", 0.3333, 0.1667, 0.1812], ["N", 0.5, 0.5, 0.1812], ["N", 0.6667, 0.8333, 0.1812], ["N", 0.5, 0.0, 0.1812], ["N", 0.6667, 0.3333, 0.1812], ["N", 0.8333, 0.6667, 0.1812], ["N", 0.8333, 0.1667, 0.1812], ["Ga", 0.0, 0.5, 0.2233], ["Ga", 0.1667, 0.8333, 0.2233], ["Ga", 0.0, 0.0, 0.2233], ["Ga", 0.1667, 0.3333, 0.2233], ["Ga", 0.3333, 0.6667, 0.2233], ["Ga", 0.3333, 0.1667, 0.2233], ["Ga", 0.5, 0.5, 0.2233], ["Ga", 0.6667, 0.8333, 0.2233], ["Ga", 0.5, 0.0, 0.2233], ["Ga", 0.6667, 0.3333, 0.2233], ["Ga", 0.8333, 0.6667, 0.2233], ["Ga", 0.8333, 0.1667, 0.2233], ["N", 0.1667, 0.6667, 0.237], ["N", 0.3333, 1.0, 0.237], ["N", 0.1667, 0.1667, 0.237], ["N", 0.3333, 0.5, 0.237], ["N", 0.5, 0.8333, 0.237], ["N", 0.5, 0.3333, 0.237], ["N", 0.6667, 0.6667, 0.237], ["N", 0.8333, 1.0, 0.237], ["N", 0.6667, 0.1667, 0.237], ["N", 0.8333, 0.5, 0.237], ["N", 0.0, 0.8333, 0.237], ["N", 1.0, 0.3333, 0.237], ["H", 0.3333, 1.0, 0.259], ["H", 0.1667, 0.1667, 0.259], ["H", 0.3333, 0.5, 0.259], ["H", 0.5, 0.8333, 0.259], ["H", 0.6667, 0.6667, 0.259], ["H", 0.6667, 0.1667, 0.259], ["H", 0.8333, 0.5, 0.259], ["H", 0.0, 0.8333, 0.259], ["H", 1.0, 0.3333, 0.259], ["O", 0.5336, 0.5272, 0.6417], ["Ho", 0.7939, 0.4302, 0.8244], ["O", 0.3057, 0.5018, 0.6901], ["Al", 0.0154, 0.6581, 0.7031], ["N", 0.8241, 0.344, 0.9165], ["N", 0.5409, 0.696, 0.8551], ["Ho", 0.6898, 0.857, 0.7543], ["Al", 0.7581, 0.2131, 0.9433], ["N", 0.0727, 0.8491, 0.7061], ["Al", 0.4323, 0.5188, 0.7623], ["Ho", 0.2704, 0.0687, 0.7323], ["N", 0.8045, 0.6481, 0.9555], ["Al", 0.5604, 0.9026, 0.9372], ["Al", 0.0523, 0.1156, 0.7791], ["N", 0.4999, 0.5011, 0.9546], ["Ho", 0.8447, 0.3528, 0.6731], ["O", 0.2464, 0.1927, 0.8946], ["Al", 0.822, 0.0087, 0.9479], ["Ho", 0.1398, 0.4386, 0.8705], ["Ho", 0.4543, 0.4611, 0.8394], ["N", 0.366, 0.1736, 0.6444], ["O", 0.1386, 0.6167, 0.6885], ["O", 0.8353, 0.7485, 0.7445], ["Al", 0.7195, 0.7186, 0.8663], ["O", 0.6896, 0.3472, 0.7374], ["Al", 0.6065, 0.0808, 0.7736], ["O", 0.1578, 0.8313, 0.9589], ["N", 0.975, 0.2627, 0.6959], ["O", 0.6757, 0.85, 0.6419], ["Ho", 0.0725, 0.0772, 0.8656], ["O", 0.5718, 0.9179, 0.7868], ["Ho", 0.3811, 0.8763, 0.872], ["O", 0.3295, 0.9671, 0.91], ["Al", 0.914, 0.8559, 0.7149], ["O", 0.8713, 0.9813, 0.724], ["O", 0.0007, 0.5244, 0.7954], ["O", 0.0326, 0.0775, 0.8163], ["O", 0.381, 0.3438, 0.7489], ["O", 0.5412, 0.3009, 0.8269], ["O", 0.0122, 0.4721, 0.6428], ["O", 0.6895, 0.3731, 0.6426], ["O", 0.5499, 0.6432, 0.7355], ["O", 0.6551, 0.6786, 0.9049], ["O", 0.858, 0.1679, 0.9665], ["O", 0.8359, 0.8994, 0.8539], ["Ho", 0.3561, 0.3459, 0.6671], ["Ho", 0.211, 0.5719, 0.8048], ["Al", 0.6981, 0.6335, 0.8038], ["N", 0.5947, 0.0523, 0.8529], ["Ho", 0.687, 0.4362, 0.926], ["N", 0.718, 0.0509, 0.9216], ["Ho", 0.7109, 0.5428, 0.7258], ["O", 0.5326, 0.2584, 0.888], ["Al", 0.4826, 0.1298, 0.6639], ["O", 0.6297, 0.1865, 0.6869], ["N", 0.4489, 0.9297, 0.9617], ["O", 0.6697, 0.2899, 0.9617], ["O", 0.1045, 0.004, 0.7639], ["O", 0.8406, 0.5469, 0.6868], ["O", 0.1902, 0.8473, 0.6425], ["O", 0.3377, 0.0488, 0.8579], ["Al", 0.9139, 0.8933, 0.8192], ["Al", 0.654, 0.6714, 0.9454], ["O", 0.1197, 0.5885, 0.9052], ["O", 0.4504, 0.7794, 0.9104], ["Ho", 0.0188, 0.7119, 0.8566], ["O", 0.77, 0.7667, 0.6891], ["N", 0.7218, 0.1115, 0.7415], ["O", 0.8168, 0.6837, 0.6399], ["O", 0.2451, 0.4364, 0.832], ["Al", 0.9395, 0.4942, 0.8974], ["Ho", 0.3174, 0.8125, 0.6736], ["Ho", 0.6424, 0.8947, 0.8288], ["O", 0.1812, 0.3979, 0.9603], ["Ho", 0.9901, 0.805, 0.9297], ["N", 0.1576, 0.3297, 0.6455], ["N", 0.328, 0.1462, 0.9552], ["O", 0.0414, 0.8824, 0.8845], ["Ho", 0.1925, 0.3533, 0.7268], ["N", 0.5126, 0.5179, 0.7958], ["O", 0.0002, 0.2153, 0.8776], ["Al", 0.6056, 0.168, 0.7249], ["N", 0.0146, 0.233, 0.7588], ["O", 0.7645, 0.54, 0.7826], ["Ho", 0.2636, 0.5957, 0.9346], ["O", 0.9653, 0.9827, 0.9554], ["N", 0.6634, 0.8357, 0.9586], ["Al", 0.9946, 0.1831, 0.6615], ["N", 0.3227, 0.4954, 0.9018], ["Al", 0.6473, 0.9838, 0.6589], ["Ho", 0.8846, 0.3696, 0.7608], ["Ho", 0.5408, 0.3157, 0.7781], ["O", 0.2221, 0.1885, 0.6999], ["O", 0.2253, 0.7097, 0.8444], ["O", 0.8817, 0.6142, 0.901], ["Ho", 0.9809, 0.7277, 0.7718], ["O", 0.9652, 0.5792, 0.7377], ["O", 0.0124, 0.8086, 0.8169], ["Al", 0.326, 0.9816, 0.9477], ["N", 0.7469, 0.604, 0.8417], ["O", 0.7111, 0.2501, 0.792], ["Ho", 0.5282, 0.6651, 0.6862], ["O", 0.8117, 0.1431, 0.6459], ["N", 0.4676, 0.1049, 0.7546], ["N", 0.9782, 0.0079, 0.6476], ["Al", 0.3545, 0.1217, 0.8935], ["O", 0.3599, 0.0193, 0.6908], ["O", 0.3207, 0.654, 0.644], ["N", 0.9319, 0.4421, 0.8596], ["O", 0.2782, 0.528, 0.763], ["O", 0.5419, 0.8705, 0.6868], ["N", 0.764, 0.8222, 0.7962], ["Al", 0.6935, 0.5231, 0.6594], ["Ho", 0.3007, 0.3215, 0.9348], ["Al", 0.1754, 0.5008, 0.6627], ["O", 0.5129, 0.0067, 0.6422], ["Al", 0.484, 0.6537, 0.8926], ["O", 0.5713, 0.4748, 0.6895], ["Ho", 0.793, 0.1876, 0.8814], ["Al", 0.8233, 0.8354, 0.6545], ["Ho", 0.165, 0.9999, 0.6673], ["Al", 0.5179, 0.1707, 0.8519], ["Al", 0.8906, 0.1455, 0.7274]]}, "definitions": "The barrier for holes is the channel's valence edge less the insulator's, and that for electrons is the insulator's conduction edge less the channel's. By our own rule, the glass's valence edge passes over one filled level for every 20 anions, which in oxides usually puts it 0.2 to 0.7 eV under the highest, and with nitrogen can put it further. Its conduction edge passes over up to as many empty levels that are spread over fewer than ten atoms.", "run_times": ["r²SCAN and HSE06 on the channel's crystal in our DFT code (4 atoms): 11 s on 16 vCPUs (Intel Xeon).", "melt, quench and vibrations of the glass with PET-MAD, 6 runs (115 atoms): 997 to 1,130 s each on 4 vCPUs (Intel Xeon).", "r²SCAN relaxation of the glass in our DFT code, 6 runs (115 atoms): 181 to 377 s each on 16 vCPUs (AMD EPYC).", "levels of the glass in our DFT code, once with HSE06 and twice with dielectric-dependent PBE0, 6 runs (115 atoms): 211 to 402 s each on 16 vCPUs (AMD EPYC).", "melt and quench of the insulator on the channel with PET-MAD, 10 runs (291 atoms): 711 to 1,648 s each on 16 vCPUs (AMD EPYC, Intel Xeon).", "r²SCAN relaxation of the stack in our DFT code, 10 runs (381 atoms): 417 to 1,278 s each on 16 vCPUs (AMD EPYC, Intel Xeon)."]}